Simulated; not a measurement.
{"property": "adsorption energy", "adsorbate": "MeSH", "adsorbate_name": "methanethiol", "adsorbate_formula": "CH4S", "surface": "bare NiSi(010), in the setting Pnma, whose b is the shortest axis", "series": ["Adsorption of H2S and the thiols, RSH, on bare NiSi(010), in the setting Pnma, whose b is the shortest axis, changing the group R", "Adsorption of MeSH on bare silicides and aluminides, changing the compound"], "definition": "The energy of the slab with one adsorbate, less those of the relaxed clean slab and the free adsorbate, so that a negative one means binding. It has no zero-point, thermal or spin–orbit term.", "method": "Plane-wave PAW DFT, with a dipole correction and Gaussian smearing of 0.2 eV, extrapolated to none. r²SCAN+rVV10 relaxed the slabs at a cutoff of 570 eV with a shifted 2×2 mesh, and their energies are single points with a shifted 3×3 mesh. rev-vdW-DF2, vdW-DF2 and RPBE each relaxed the lowest structure and its references again, with no search of its own (so a looser form may be lower in it) and with the slab scaled to its own lattice, at 510 eV (570 for vdW-DF2). The free adsorbate is in a box, at Γ with 0.01 eV of smearing. The DFT code's cutoffs are the middle of a smooth edge, and its single points have its search for lower electronic states. The slab's runs have no spin.", "slab": "The slab was cut from the bulk crystal, with 5 atomic layers. The lowest 2 are held at the bulk's places. Its cell has 40 Ni and 40 Si, and one adsorbate on one side, which is 0.89 per nm².", "search": "The learned potential PET-MAD with D3 and another learned potential proposed poses from 208 starts and 48 further moves. DFT took a few steps in 13 trials, and went on to relax 7. The search was for the whole molecule, and didn't look for its reactions, whose products may lie much lower. Starts were put in contact, so a barrier may lie between the gas and a structure here.", "known_errors": "This sort of face wasn't checked against measurements. On others r²SCAN+rVV10 mostly bound small adsorbates too strongly, with mean errors of 23% for atoms, radicals and CO on bare metals, 31% for other molecules there and 41% on bare conducting compounds. Against the RPA on its own structures, on Cu, Ru, Mo and TiN, r²SCAN+rVV10 bound molecules more strongly by 0.42 eV on average (44%, in 38 cases), and atoms and radicals by 0.45 eV (12%, in 17). rev-vdW-DF2 did so by 21% and 13%. In 70 random cases, two searches that were at least as thorough as this one differed by over 0.05 eV in five (by up to 1.2 eV, or about 50%), and in a sixth only one of them found a minimum with the molecule whole. So a lower structure is missed in a few per cent or more. In 25 cases, 1.3 to 2 times the area moved the energy by 0.02 eV on average (1%), and 0.19 at most. On ten metallic faces two more held layers moved CO's and O's energies by 0.06 eV on average (2%), and by 0.13 at most.", "notes": ["This five-layer slab takes a (1×2) distortion of up to 0.5 Å, which is calculated and not a measured one, and an adsorbate can change it.", "The energies here count from a higher, metastable form."], "doubts": ["Some of these results are doubtful; see the notes after them."], "adsorption_energy_eV": {"r²SCAN+rVV10": -1.11, "rev-vdW-DF2": -0.95, "vdW-DF2": -0.52, "RPBE": -0.43}, "agreement": "The 4 functionals agree on the sign. They span 0.68 eV, or 61% of r²SCAN+rVV10's value.", "lower_product_from_another_start": {"about": "So in r²SCAN+rVV10 the whole adsorbate is at best metastable. The barrier to this wasn't calculated and may be high, and other products may lie lower.", "binding": "It is split into CH3S (bonded to the surface's Si) and H (bonded to the surface's Si). Within the adsorbate 1 S–H bond opened.", "energy_from_the_same_zero_eV": {"r²SCAN+rVV10": -2.26, "rev-vdW-DF2": -2.07, "vdW-DF2": -1.55, "RPBE": -1.28}}, "log10_of_the_desorption_rate_per_s": {"about": "Only an estimate, which takes the binding energy for the barrier. Its prefactor of 1e15 per second is assumed, and could be off by two or three powers of ten. Each 0.1 eV of error in the energy is about another, and r²SCAN+rVV10 mostly binds too strongly, so the true rate is probably higher, and may lie outside the range. A reaction may come first.", "150 °C": {"r²SCAN+rVV10": 2, "range_over_the_functionals": [2, 10]}, "300 °C": {"r²SCAN+rVV10": 5, "range_over_the_functionals": [5, 11]}}, "in_r²SCAN+rVV10": {"geometry": {"about": "A bond here is a distance within 0.4 Å of the sum of two covalent radii, or 0.3 Å with H.", "binding": "Its S is bonded to 1 Ni of the surface.", "bonds_to_the_surface": {"adsorbate S (which had bonds to 1 C and 1 H) to surface Ni": {"ang": [2.26], "bond_index_ICOBI": [0.3]}}, "height_of_its_lowest_S_over_the_outermost_Ni_and_Si_ang": 2.31, "its_most_changed_bonds_free_and_adsorbed_ang": {"S–H": [[1.342, 1.349]], "S–C": [[1.813, 1.816]], "C–H": [[1.088, 1.09], [1.087, 1.088], [1.088, 1.088]]}, "angles_free_and_adsorbed_deg": {"at its bonded S": [[97.0], [96.2]]}, "largest_move_in_the_slab_but_for_H_ang": {"Ni": 0.26}, "shortest_distance_to_its_periodic_images_ang": 7.4}, "parts_of_the_energy_eV": {"straining_the_slab": 0.13, "straining_the_adsorbate": 0.01, "joining_the_two_in_those_shapes": -1.25}, "rVV10's_term_within_the_whole_eV": -0.25, "bader_charges_e": {"net_on_the_adsorbate's_atoms": 0.08, "at_its_closest_bonds_before_and_after": {"adsorbate S (which had bonds to 1 C and 1 H)": [0.02, 0.03], "surface Ni": [-0.53, -0.3]}}, "dipole_of_the_free_adsorbate_debye": 1.59, "work_function_clean_and_covered_eV": [4.81, 3.98], "d_band_centre_of_the_clean_site_from_the_fermi_level_eV": {"Ni": -1.97}, "vibrations": {"about": "Harmonic and unscaled. The slab is fixed but for atoms bonded to the adsorbate (unless 6.5 or more times as heavy as their partner), so some modes are partly the slab's. The zero-point change is with all of it fixed. The adsorbed list has only modes with over 12% of their kinetic energy on the adsorbate. Modes against the surface are rough, and those under 100 cm⁻¹ aren't listed.", "free_per_cm": [3139, 3135, 3045, 2685, 1483, 1469, 1348, 1098, 976, 801, 710, 241], "adsorbed_per_cm": [3146, 3129, 3031, 2606, 1460, 1450, 1332, 1085, 973, 809, 695, 521, 272, 223, 199, 183, 161, 137], "change_of_zero_point_energy_on_adsorption_eV": 0.05}, "other_relaxed_structures": [{"binding": "Its S is bonded to 1 Si of the surface.", "closest_bonds": ["adsorbate S (which had bonds to 1 C and 1 H) to surface Si, 2.34 Å"], "energy_from_the_same_zero_eV": -1.08}], "structure": {"about": "In Å, from the slab's nearest atom, with z along the outward normal.", "cell_ang": [[10.179, 0.0, 0.0], [0.0, 11.095, 0.0], [0.0, 0.0, 28.0]], "adsorbate": ["C -1.39 -0.59 3.00", "S -0.58 0.73 2.06", "H -1.52 -0.27 4.03", "H -2.36 -0.74 2.53", "H -0.82 -1.51 2.94", "H 0.56 0.74 2.77"], "nearest_atoms_of_the_slab": ["Ni 0.00 0.00 0.00", "Ni -2.51 -0.69 -0.34", "Si -0.74 -2.22 -0.29", "Si 1.70 1.46 -0.30", "Si -3.38 1.49 -0.26", "Si -1.40 0.90 -1.64", "Si -3.25 -3.21 -0.25", "Ni -5.08 0.07 -0.23", "Ni 2.60 -0.66 -0.33", "Si -0.83 4.24 -0.19"]}}, "as_the_other_functionals_relaxed_it": {"rev-vdW-DF2": {"lattice_longer_by_percent": 0.9, "binding": "Its S is bonded to 1 Ni of the surface. Within the slab 1 Ni–Si bond formed.", "bond_from_its_S_to_Ni_ang": 2.28, "clean_slab's_largest_move_from_r²SCAN+rVV10's_scaled_one_ang": 0.5}, "vdW-DF2": {"lattice_longer_by_percent": 4.0, "bond_from_its_S_to_Ni_ang": 2.46, "clean_slab's_largest_move_from_r²SCAN+rVV10's_scaled_one_ang": 0.5}, "RPBE": {"lattice_longer_by_percent": 1.8, "bond_from_its_S_to_Ni_ang": 2.33}}, "orbital_levels_from_the_vacuum_eV": {"about": "An empty level within 1.2 eV of the vacuum is left out.", "r²SCAN+rVV10": {"free_adsorbate": {"highest_filled": -5.79}}}, "notes_on_the_results": {"doubts": ["In rev-vdW-DF2 an atom of the slab far from the adsorbate moved by 0.3 Å, so that value may depend on the size of the cell, and compare two forms of the slab."]}, "runs_below": "They are those on the slab with its adsorbate, and any that ran out of memory. The references' had like inputs, and are left out with their warnings. The first steps were stopped after six on purpose, which the DFT code can call a failure.", "run_times": ["relaxations with a learned potential, and not DFT (86 atoms): 12 s on one shared H100.", "search for poses with the learned potential PET-MAD-S 1.6.0 and D3 (86 atoms): 907 s on 16 vCPUs (AMD EPYC).", "r²SCAN+rVV10 first steps from several poses in the DFT code, 4 runs (86 atoms): 501 to 1,662 s each on 8 vCPUs (AMD EPYC, Intel Xeon).", "r²SCAN+rVV10 relaxation, 6 runs (86 atoms): 71 to 367 s each on 8 vCPUs (AMD EPYC).", "r²SCAN+rVV10 forces at displaced structures, for vibrations, in the DFT code, 2 runs (86 atoms): 2,864 to 3,846 s each on 8 vCPUs (AMD EPYC, Intel Xeon).", "r²SCAN+rVV10 single point, 6 runs (86 atoms): 490 to 1,341 s each on 8 vCPUs (AMD EPYC, Intel Xeon).", "rev-vdW-DF2 relaxation, 2 runs (86 atoms): 264 to 744 s each on 8 vCPUs (AMD EPYC, Intel Xeon).", "rev-vdW-DF2 single point, 2 runs (86 atoms): 203 to 355 s each on 8 vCPUs (AMD EPYC, Intel Xeon).", "vdW-DF2 relaxation, 2 runs (86 atoms): 210 to 516 s each on 8 vCPUs (AMD EPYC, Intel Xeon).", "vdW-DF2 single point, 2 runs (86 atoms): 147 to 359 s each on 8 vCPUs (Intel Xeon).", "RPBE relaxation, 2 runs (86 atoms): 360 to 1,121 s each on 8 vCPUs (Intel Xeon).", "RPBE single point, 2 runs (86 atoms): 75 to 103 s each on 8 vCPUs (AMD EPYC)."]}